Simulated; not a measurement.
{"formula": "Ti2CuGe2", "space_group": "C2/m", "property": "orbital make-up of the electronic states", "method": {"name": "r²SCAN, with Löwdin's projections of the states", "program": "our DFT code", "known_error": "In our tests on 61 crystals, our DFT code and VASP agreed within 0.05 eV on a centre and 1 point on a share nine times in ten, but another choice of orbitals often changes a share by 10 to 60% of itself, and typically moves a centre by 0.1 eV, or by 0.3 for an early metal's d and 0.7 for a metal's p."}, "notes": ["Our DFT code projects the states on free atoms' orbitals, made orthogonal by Löwdin's method, and our own script averages over energy, so counts and shares are approximate.", "A shell's centre is the mean energy of the middle 80% of its filled states, over all its element's atoms, and its marks are the means around their 10% and 90% points. Its count includes its share of the bonds, so a formally empty shell has one too.", "Energies are from the Fermi level, and states are counted down to −12 eV, or −17 for Ti 3d, Ge 4s and Ge 4p. A shell may have gaps between its marks, so its centre is a mean and needn't be a level. Weight in a distant band can pull a mark far out, and the centre too.", "Densities of states are of both spins, and are converged to about 5%, except beside narrow peaks and in dips. Those at the Fermi level are averaged over about 0.1 eV, so beside a steep edge they take in its tail.", "The rest of the states lies in shells that aren't named, such as most elements' outer s, or in no orbital, as between the atoms. Most metals' empty p shells aren't projected on, so their neighbours' counts and shares take in part of that weight."], "structure": {"cell": {"a": 9.752, "b": 3.758, "c": 9.251, "beta": 116.94}, "sites": [["Ti", "4i", 0.0119, 0, 0.1769], ["Ti", "4i", 0.1894, 0, 0.6065], ["Cu", "4i", 0.2969, 0, 0.164], ["Ge", "4i", 0.3564, 0, 0.9326], ["Ge", "4i", 0.4585, 0, 0.6095]], "relaxed_in": "r²SCAN", "starting_structure": "a calculated one from the Alexandria database"}, "values": {"filled_shells": {"Ti 3d": {"electrons_per_atom": 3.0, "centre_eV": -1.7, "lower_mark_eV": -5.3, "upper_mark_eV": -0.2}, "Cu 3d": {"electrons_per_atom": 9.7, "centre_eV": -4.05, "lower_mark_eV": -5.0, "upper_mark_eV": -2.7}, "Ge 4s": {"electrons_per_atom": 1.4, "centre_eV": -9.52, "lower_mark_eV": -11.6, "upper_mark_eV": -4.8}, "Ge 4p": {"electrons_per_atom": 3.2, "centre_eV": -3.71, "lower_mark_eV": -7.1, "upper_mark_eV": -1.4}}, "states_at_the_fermi_level_per_eV_per_atom": 0.54, "mean_states_per_eV_per_atom_in_ranges_from_the_fermi_level": {"−1.5 to 0 eV": 0.59, "−0.3 to 0 eV": 0.64, "0 to 0.3 eV": 0.53, "0 to 1.5 eV": 0.69}, "shares_at_the_fermi_level_percent": {"Ti 3d": 80, "Ge 4p": 9, "Cu 3d": 5, "Ge 4s": 1, "the rest": 5}, "states_at_the_fermi_level_per_eV_per_atom_of_its_element": {"Ti 3d": 1.09, "Cu 3d": 0.12, "Ge 4s": 0.01, "Ge 4p": 0.12}}, "ground_state": {"method": "r²SCAN", "program": "our DFT code", "energy_above_hull_meV_per_atom": 70, "magnetic_order": "none"}, "notes_on_the_results": {"notes": ["Within 1.5 eV of the Fermi level the density of states, per eV and atom and averaged over about 0.1 eV, is highest (1.38) at the upper end of that range. Within 1.5 eV of the Fermi level it is lowest (0.29) at +0.45 eV."]}, "run_times": {"this_property": ["Our DFT code, r²SCAN single point with density of states (10 atoms, 10×10×10 k-mesh, 19×19×19 k-mesh for the density of states): 73 s on 16 vCPUs (AMD EPYC)."]}}